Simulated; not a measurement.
{"series": "About 7.5 foreign atoms per nm² between two crystals of RhAl(110)", "what_changes": "their element", "about": "These values are gathered from the members' own records, and the series may have further members that aren't given here. A pair of members is compared in the methods that have both. The methods disagree on it if two put it in opposite orders, each by more than any stated margin, and it's otherwise too close to tell if one is within that margin. Signs are counted likewise. A percentage is null where the mean size is within the margin. Agreement between methods doesn't show that they're right.", "quantities": [{"quantity": "the specific resistance at 300 K, in fΩ m²", "methods_and_checks": ["Landauer transmission at zero bias between perfect leads, by plane-wave DFT, with every method on one structure. The value is 1/G − (1/G₁ + 1/G₂)/2, where G₁ and G₂ are the ballistic conductances of the two leads alone. A join with foreign atoms is in the lowest form that was found with the conductors' faces free to rearrange, and not as a process would leave it. Leads of one conductor are aligned or twinned, so their clean join has no ordinary grain boundary and little or no resistance, whereas two conductors' has its own. Its values can differ twofold between nearly tied forms, or between repeats. This method missed its lab check. On sharp joins of 27 pairs of elemental metals, the main method differed from the resistances measured in cold, mostly sputtered multilayers by a factor of 1.8 on average, with 16 too high, and several off by over threefold. A magnet counted by a quarter of the sum of its two spins' resistances. Without the 4 pairs that mix most in those samples the mean factor was 1.6. Where two pairs' measurements differ by over 75%, it ordered them rightly 83% of the time. Through a layer of h-BN it was many orders of magnitude under the one measurement, whose transferred sheet may not have been in clean contact. We found no usable measurement for a conducting liner, a residue or a compound's join."], "members": [{"member": "C", "note": "It has 8.0 per nm². From the bottom up, the repeat's layers of atoms around the C are 5 Al + 5 Rh / 5 Al + 5 Rh / 5 C + 4 Al + 4 Rh (over 1.1 Å) / 5 Al + 5 Rh / 5 Al + 5 Rh, with 2.1, 2.1, 2.2 and 2.1 Å between their mean heights. Those foreign atoms have 4 bonds to each other. The plane there that the fewest bonds between the leads' atoms cross has 80% as many as in the lower crystal, counting a bond as fading from 2.66 to 2.97 Å. Other forms, in r²SCAN: 1.87 (0.01 J/m² higher) and 3.06 (0.04 J/m² higher).", "r²SCAN": 1.92, "PBEsol": 1.88, "LAK": 2.01}, {"member": "Cl", "note": "It has 8.0 per nm². From the bottom up, the repeat's layers of atoms around the Cl are 5 Al + 5 Rh / 5 Al + 5 Rh / 5 Cl / 5 Al + 5 Rh / 5 Al + 5 Rh, with 2.1, 2.3, 2.4 and 2.1 Å between their mean heights. One plane there is crossed by no bond of under 2.97 Å between the leads' atoms. Other forms, in r²SCAN: 10.1 (0.02 J/m² higher) and 13.3 (0.04 J/m² higher).", "r²SCAN": 15.9, "PBEsol": 12.5, "LAK": 19.7}, {"member": "F", "note": "It has 8.0 per nm². From the bottom up, the repeat's layers of atoms around the F are 5 Al + 5 Rh / 5 Al + 5 Rh / 4 Al + 3 Rh + 1 F / 2 F / 4 Rh + 3 Al + 2 F (over 0.7 Å) / 5 Al + 5 Rh / 5 Al + 5 Rh, with 2.1, 2.1, 0.9, 1.2, 2.2 and 2.1 Å between their mean heights. The plane there that the fewest bonds between the leads' atoms cross has 60% as many as in the lower crystal, counting a bond as fading from 2.66 to 2.97 Å. Other forms, in r²SCAN: 4.82 (0.04 J/m² higher) and 4.49 (0.06 J/m² higher).", "r²SCAN": 5.01, "PBEsol": 4.8, "LAK": 5.37}, {"member": "N", "note": "It has 8.0 per nm². From the bottom up, the repeat's layers of atoms around the N are 5 Al + 5 Rh / 5 Al + 5 Rh / 5 N / 5 Al + 5 Rh / 5 Al + 5 Rh, with 2.1, 1.4, 1.4 and 2.1 Å between their mean heights. The plane there that the fewest bonds between the leads' atoms cross has 31% as many as in the lower crystal, counting a bond as fading from 2.66 to 2.97 Å."}, {"member": "O", "note": "It has 8.0 per nm². From the bottom up, the repeat's layers of atoms around the O are 5 Al + 5 Rh / 5 Rh + 4 Al / 2 O + 1 Al / 3 Al + 3 Rh / 3 O + 1 Al / 5 Rh + 4 Al / 5 Al + 5 Rh, with 2.1, 1.2, 0.9, 0.9, 1.3 and 2.1 Å between their mean heights. The plane there that the fewest bonds between the leads' atoms cross has 67% as many as in the lower crystal, counting a bond as fading from 2.66 to 2.97 Å. Other forms, in r²SCAN: 4.3 (0.01 J/m² higher) and 4.81 (0.08 J/m² higher).", "r²SCAN": 4.56, "PBEsol": 4.34, "LAK": 4.83}]}, {"quantity": "the least work of separation that was found, with the foreign atoms free to take either face, in J/m²", "methods_and_checks": ["Plane-wave DFT, at 0 K, with the other methods as single points. A join with foreign atoms is in the lowest form that was found with the conductors' faces free to rearrange, and not as a process would leave it. Leads of one conductor are aligned or twinned, so their clean join has no ordinary grain boundary and little or no resistance, whereas two conductors' has its own. Its values can differ twofold between nearly tied forms, or between repeats. The work of separation is the least that was found for a cut at the join, with the foreign atoms free to take any place on either face, so a fast crack may need more. The leads' atoms only relax after each such move, though that can rebuild a face. None comes from or goes to the bulk on parting, so the faces keep any vacancies of the join. Works of adhesion missed our lab check, on 12 similar pairs, nearly all with Cu. Clean cells at 0 K differed from the measurements, most of which were made hot, by 99% of their size on average (10 too high)."], "members": [{"member": "C", "note": "It has 8.0 per nm². From the bottom up, the repeat's layers of atoms around the C are 5 Al + 5 Rh / 5 Al + 5 Rh / 5 C + 4 Al + 4 Rh (over 1.1 Å) / 5 Al + 5 Rh / 5 Al + 5 Rh, with 2.1, 2.1, 2.2 and 2.1 Å between their mean heights. Those foreign atoms have 4 bonds to each other. The plane there that the fewest bonds between the leads' atoms cross has 80% as many as in the lower crystal, counting a bond as fading from 2.66 to 2.97 Å.", "r²SCAN": 2.56, "PBEsol": 2.89, "RPBE": 1.98}, {"member": "Cl", "note": "It has 8.0 per nm². From the bottom up, the repeat's layers of atoms around the Cl are 5 Al + 5 Rh / 5 Al + 5 Rh / 5 Cl / 5 Al + 5 Rh / 5 Al + 5 Rh, with 2.1, 2.3, 2.4 and 2.1 Å between their mean heights. One plane there is crossed by no bond of under 2.97 Å between the leads' atoms. A small or negative work, as in RPBE, is unsure, since these methods have no long-range dispersion and only r²SCAN relaxed the gap. A negative one can mean that the rearranged halves lie lower, or that the faces repel at that gap in that method.", "r²SCAN": 0.24, "PBEsol": 0.32, "RPBE": -0.1}, {"member": "F", "note": "It has 8.0 per nm². From the bottom up, the repeat's layers of atoms around the F are 5 Al + 5 Rh / 5 Al + 5 Rh / 4 Al + 3 Rh + 1 F / 2 F / 4 Rh + 3 Al + 2 F (over 0.7 Å) / 5 Al + 5 Rh / 5 Al + 5 Rh, with 2.1, 2.1, 0.9, 1.2, 2.2 and 2.1 Å between their mean heights. The plane there that the fewest bonds between the leads' atoms cross has 60% as many as in the lower crystal, counting a bond as fading from 2.66 to 2.97 Å. On parting, 2 Rh + 1 Al of the leads moved by over 1 Å (up to 3.2), and the work includes whatever that rebuilding gains.", "r²SCAN": 1.6, "PBEsol": 1.74, "RPBE": 0.96}, {"member": "N", "note": "It has 8.0 per nm². From the bottom up, the repeat's layers of atoms around the N are 5 Al + 5 Rh / 5 Al + 5 Rh / 5 N / 5 Al + 5 Rh / 5 Al + 5 Rh, with 2.1, 1.4, 1.4 and 2.1 Å between their mean heights. The plane there that the fewest bonds between the leads' atoms cross has 31% as many as in the lower crystal, counting a bond as fading from 2.66 to 2.97 Å.", "r²SCAN": 2.52, "PBEsol": 2.83, "RPBE": 1.86}, {"member": "O", "note": "It has 8.0 per nm². From the bottom up, the repeat's layers of atoms around the O are 5 Al + 5 Rh / 5 Rh + 4 Al / 2 O + 1 Al / 3 Al + 3 Rh / 3 O + 1 Al / 5 Rh + 4 Al / 5 Al + 5 Rh, with 2.1, 1.2, 0.9, 0.9, 1.3 and 2.1 Å between their mean heights. The plane there that the fewest bonds between the leads' atoms cross has 67% as many as in the lower crystal, counting a bond as fading from 2.66 to 2.97 Å. On parting, 1 Al of the leads moved by over 1 Å (up to 1.6), and the work includes whatever that rebuilding gains.", "r²SCAN": 2.38, "PBEsol": 2.58, "RPBE": 1.61}], "agreement": {"margin": 0.05, "all methods": {"on_each_member's_sign": {"agree": 4, "disagree": 1}, "on_each_pair's_order": {"agree": 9, "disagree": 0, "too_close_to_tell": 1}}, "PBEsol against r²SCAN": {"on_each_member's_sign": {"agree": 5, "disagree": 0}, "on_each_pair's_order": {"agree": 9, "disagree": 0, "too_close_to_tell": 1}, "mean_difference": 0.212, "mean_absolute_difference_as_percent_of_the_mean_size": 11.4, "mean_absolute_difference_in_changes_between_members_as_percent_of_their_mean_size": 12.1}, "RPBE against r²SCAN": {"on_each_member's_sign": {"agree": 4, "disagree": 1}, "on_each_pair's_order": {"agree": 9, "disagree": 0, "too_close_to_tell": 1}, "mean_difference": -0.598, "mean_absolute_difference_as_percent_of_the_mean_size": 32.2, "mean_absolute_difference_in_changes_between_members_as_percent_of_their_mean_size": 16.9}}}]}